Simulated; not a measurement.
{"formula": "Sn2O3", "space_group": "R-3", "property": "infrared spectrum", "method": {"name": "r²SCAN+rVV10, from the harmonic vibrations at Γ and the Born charges, with the response to a field in r²SCAN", "program": "dft", "known_error": "In our tests of r²SCAN on 200 measured infrared and Raman lines of 41 crystals, half of the frequencies were within 1.6% and nine in ten within 7%, soft ones worst, but no intensity was compared with a measurement."}, "notes": ["By symmetry, the optical modes are 5Ag + 5Eg, seen in Raman spectra alone; and 4Au + 4Eu, seen in infrared spectra alone.", "Only a few kinds of bond are examined in naming a mode's motion, so it may also stretch others.", "The lines are at their harmonic, transverse frequencies. Stability away from Γ wasn't calculated. Intensities are areas, averaged over directions and for a mole of the formula as it's written. A relative one has the largest as 100, and is null where symmetry forbids the line. Brackets give the direction of the field that is absorbed. Only the main shares of the kinetic energy are given.", "The values leave out spin–orbit coupling.", "The remaining notes are on the crystal's structure and ground state.", "The gap in r²SCAN+rVV10 is typically 20 to 30% too narrow, by our tests."], "caution": "The crystal's structure or ground state is in some doubt; see the notes after the results.", "structure": {"cell": {"a": 5.314, "c": 20.602}, "sites": [["Sn", "6c", 0, 0, 0.1072], ["Sn", "6c", 0, 0, 0.3331], ["O", "18f", 0.0009, 0.3472, 0.0541]], "relaxed_in": "r²SCAN+rVV10", "starting_structure": "a calculated one from the Open Quantum Materials Database"}, "values": {"infrared_active_lines": 8, "strongest_line_cm-1": 466, "its_intensity_km_per_mol": 1387, "total_intensity_km_per_mol": 3879, "highest_polar_longitudinal_frequency_cm-1": 659, "lines": [{"frequency_cm-1": 117, "symmetry": "Eg", "relative_intensity": null, "raman_active": true, "kinetic_energy": "Sn 97%"}, {"frequency_cm-1": 123, "symmetry": "Ag", "relative_intensity": null, "raman_active": true, "kinetic_energy": "Sn 94%"}, {"frequency_cm-1": 162, "symmetry": "Ag", "relative_intensity": null, "raman_active": true, "kinetic_energy": "Sn 98%"}, {"frequency_cm-1": 169, "symmetry": "Au (∥ c)", "relative_intensity": 5, "raman_active": false, "kinetic_energy": "Sn 71%, O 29%"}, {"frequency_cm-1": 169, "symmetry": "Eu (⊥ c)", "relative_intensity": 4, "raman_active": false, "kinetic_energy": "Sn 93%"}, {"frequency_cm-1": 199, "symmetry": "Eg", "relative_intensity": null, "raman_active": true, "kinetic_energy": "O 80%, Sn 20%"}, {"frequency_cm-1": 283, "symmetry": "Eu (⊥ c)", "relative_intensity": 38, "raman_active": false, "kinetic_energy": "O 88%"}, {"frequency_cm-1": 290, "symmetry": "Eg", "relative_intensity": null, "raman_active": true, "kinetic_energy": "Sn 79%, O 21%"}, {"frequency_cm-1": 313, "symmetry": "Au (∥ c)", "relative_intensity": 1, "raman_active": false, "kinetic_energy": "O 67%, Sn 33%"}, {"frequency_cm-1": 341, "symmetry": "Ag", "relative_intensity": null, "raman_active": true, "kinetic_energy": "O 100%"}, {"frequency_cm-1": 459, "symmetry": "Eg", "relative_intensity": null, "raman_active": true, "kinetic_energy": "O 99%", "motion": "stretches Sn–O"}, {"frequency_cm-1": 466, "symmetry": "Eu (⊥ c)", "relative_intensity": 100, "raman_active": false, "kinetic_energy": "O 97%", "motion": "stretches Sn–O"}, {"frequency_cm-1": 501, "symmetry": "Eu (⊥ c)", "relative_intensity": 64, "raman_active": false, "kinetic_energy": "O 91%", "motion": "stretches Sn–O"}, {"frequency_cm-1": 525, "symmetry": "Ag", "relative_intensity": null, "raman_active": true, "kinetic_energy": "O 94%", "motion": "stretches Sn–O"}, {"frequency_cm-1": 541, "symmetry": "Au (∥ c)", "relative_intensity": 67, "raman_active": false, "kinetic_energy": "O 86%", "motion": "stretches Sn–O"}, {"frequency_cm-1": 584, "symmetry": "Au (∥ c)", "relative_intensity": 0, "raman_active": false, "kinetic_energy": "O 100%", "motion": "stretches Sn–O"}, {"frequency_cm-1": 594, "symmetry": "Eg", "relative_intensity": null, "raman_active": true, "kinetic_energy": "O 96%", "motion": "stretches Sn–O"}, {"frequency_cm-1": 653, "symmetry": "Ag", "relative_intensity": null, "raman_active": true, "kinetic_energy": "O 98%", "motion": "stretches Sn–O"}]}, "ground_state": {"method": "r²SCAN+rVV10", "program": "dft", "energy_above_hull_meV_per_atom": 85, "magnetic_order": "none"}, "notes_on_the_results": {"notes": ["The Born charges, as means over directions and each element's atoms, are 3.35 for Sn and −2.23 for O. A line's dipole needn't follow from the mean Born charges, since their principal values run from 2.65 to 4.45 for Sn and from −3.58 to −1.20 for O.", "The remaining notes are on the crystal's structure and ground state.", "Only estimates put some other structures of this formula higher, so one may still be lower. They rest partly on a stored DFT result in the DFT code's r²SCAN, shifted by a fit to the scale of the DFT code's r²SCAN+rVV10, and partly on a structure that a learned potential relaxed, and DFT didn't."]}, "run_times": {"this_property": ["r²SCAN+rVV10 finite-difference Γ-point phonons with their ground state (10 atoms, 81 k-points): 32 s on 16 vCPUs (AMD EPYC).", "r²SCAN DFPT permittivity and Born charges with their ground state (10 atoms, 81 k-points, further k-points of its own for the field's response): 30 s on 4 vCPUs (Intel Xeon Platinum 8259CL).", "Together these used 11 vCPU-minutes."]}}